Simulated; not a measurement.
{"formula": "Cu4MnS4", "space_group": "I-42m", "property": "magnetic ground state among collinear orders", "method": {"name": "r²SCAN", "program": "dft", "known_error": "On metals of V to Ni other than oxides and halides in our tests, it told rightly whether a magnet has a net moment or is an antiferromagnet in 82 of 96, made strong magnets' net moments 14% too large on average, and gave moments to 13 of 22 that have no magnetic order. Its competing phases and elements may have used any of our builds. Put on one zero, their energies agreed within 0.13 meV per atom in nine of ten, but about one magnetic run in fifty ended in another state."}, "notes": ["The moments are spins alone, and a site's is that within a sphere whose radius is about 0.4 of its atom's shortest bond.", "A label such as Cu1 counts that element's sites, in the structure's order.", "The polarisation is averaged over about 0.1 eV.", "r²SCAN can give a metal moments that are too large, or that the real one lacks, and can choose the wrong order."], "caution": "Some of these results are doubtful; see the notes after them.", "structure": {"cell": {"a": 5.347, "c": 10.594}, "sites": [["Cu", "4c", 0, 0.5, 0], ["Cu", "4e", 0, 0, 0.2545], ["Mn", "2a", 0, 0, 0], ["S", "8i", 0.2481, 0.2481, 0.126]], "relaxed_in": "r²SCAN", "starting_structure": "a calculated one, made by putting other elements into a structure from the Materials Project or the Crystallography Open Database and relaxing it with the learned potential PET-OMat"}, "values": {"magnetic_order": "ferromagnetic", "kind_of_order_is_decided_in_this_method": true, "net_moment_μB_per_formula_unit": 3.0, "magnetisation_T": 0.23, "site_moments_μB": {"Cu1": -0.11, "Cu2": -0.14, "Mn": 3.44, "S": -0.06}, "spin_polarisation_at_fermi_level_percent": 100, "whole_band_gap_of_the_insulating_spin_eV": 1.74, "list_of_orders": [{"order": "parallel spins", "energy_meV_per_magnetic_atom": 0}, {"order": "spins opposed in all of the Mn–Mn pairs at 5.35 Å and half at 6.51 Å", "energy_meV_per_magnetic_atom": 35}, {"order": "spins opposed in half of the Mn–Mn pairs at 5.35 Å and 1/4 at 6.51 Å", "energy_meV_per_magnetic_atom": 56}, {"order": "spins opposed in none of the Mn–Mn pairs at 5.35 Å and all at 6.51 Å", "energy_meV_per_magnetic_atom": 96}]}, "ground_state": {"method": "r²SCAN", "program": "dft", "energy_above_hull_meV_per_atom": 16}, "notes_on_the_results": {"notes": ["By their coarse meshes of k-points, the list's energies can be several meV off.", "This is the lowest state found from seven collinear starts. The list's distances and energies, per Mn, are from rougher runs with fewer k-points, on the structure relaxed from parallel spins. With the two compared states relaxed and with the full k-points, the best other state lies 37 meV per Mn higher. The list leaves out further states, from +99 up.", "The Mn ions lie on a symmetry axis and, by a rough count from the net moment, may have their d level partly filled. Uniform strains that split it led to no clearly lower state, but no run started from a Jahn–Teller distortion that alternates from ion to ion. So r²SCAN could have missed a gap that needs such a distortion, or an order of the orbitals or charges.", "It is a half-metal, with its gap in the minority spin."]}}